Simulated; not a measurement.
{"formula": "SrAlCmO4", "space_group": "I4mm", "property": "band gap", "method": {"name": "HSE06, without phonons or spin–orbit coupling, but for the values that name the coupling", "program": "dft", "known_error": "We have no test on such magnets, and in our tests on four magnetic dioxides of actinides HSE06 missed the measured gap by 0.3 eV on average."}, "notes": ["Whether the gap is direct is judged in the zone of the magnetic cell, which is twice as large as the crystal's primitive cell and folds its bands.", "That is with the moments along c, and is only an estimate, since a magnet's band edges may be other states in the two methods.", "The remaining notes are on the crystal's structure and ground state.", "Nearly all the compounds of Cm from which the hull is built are copies of like elements' compounds, so a missing competing phase is likelier than usual.", "r²SCAN can choose the wrong magnetic order, or give one to a crystal that really has none."], "values": {"band_gap_eV": 4.8, "gap_type": "indirect", "least_direct_gap_eV": 4.86, "band_gap_with_spin_orbit_eV": 4.49}, "structure": {"cell": {"a": 3.731, "c": 12.317}, "sites": [["Sr", "2a", 0, 0, 0], ["Al", "2a", 0, 0, 0.3595], ["Cm", "2a", 0, 0, 0.7156], ["O", "2a", 0, 0, 0.1955], ["O", "2a", 0, 0, 0.5213], ["O", "4b", 0, 0.5, 0.3496]], "relaxed_in": "r²SCAN", "starting_structure": "a guess, made by putting other elements into another crystal's structure, with its cell estimated from like compounds, by learned potentials and a fit to DFT's volumes"}, "ground_state": {"method": "r²SCAN", "program": "dft", "energy_above_hull_meV_per_atom": 3, "band_gap_eV": 3.52, "band_gap_with_spin_orbit_eV": 3.21, "magnetic_order": "antiferromagnetic"}, "notes_on_the_results": {"notes": ["The gap with spin–orbit coupling is HSE06's, less the 0.31 eV that the coupling takes from the gap in r²SCAN on this structure."]}, "run_times": {"this_property": ["HSE06 single point with band energies (14 atoms, 36 k-points, bands at 3 k-points, spin-polarised): 85 s on 16 vCPUs (Intel Xeon)."]}}